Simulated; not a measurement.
{"formula": "Mn3Nb6O11", "space_group": "P-3m1", "property": "surface energy and band edges", "of": {"face": "(1 0 -1 0)", "terminations": ["2 O, with MnO at 0.88 Å beneath it as cut", "MnO, with NbO at 0.12 Å beneath it as cut"]}, "method": {"name": "r²SCAN+U (U = 1.7 eV on Mn) on a slab", "program": "dft"}, "notes": ["The cut breaks 12.9 Nb–O (2.15 to 2.23 Å) and 4.3 Mn–O (2.06 Å) bonds per nm², for the two new faces together.", "The slab's two sides differ, so its energy and stress are their means, and any pair of numbers is in the order of the terminations.", "With a U, the d or f electrons at a face may have several states, and no other was sought.", "The slab is bare and stoichiometric. A learned potential (PET-OMat) chose its cut.", "The remaining notes are on the crystal's structure and ground state.", "In our tests on oxides of divalent Mn or Ni, the gap in r²SCAN with a U was mostly too narrow, by up to 1.8 eV.", "r²SCAN+U can choose the wrong magnetic order, or give one to a crystal that really has none."], "caution": "Some of these results are doubtful; see the notes after them.", "structure": {"cell": {"a": 6.086, "c": 7.646}, "sites": [["Mn", "1a", 0, 0, 0], ["Mn", "2d", "1/3", "2/3", 0.0697], ["Nb", "6i", 0.1543, 0.8457, 0.6486], ["O", "2d", "1/3", "2/3", 0.8029], ["O", "3f", 0.5, 0, 0.5], ["O", "6i", 0.1566, 0.8434, 0.1841]], "relaxed_in": "r²SCAN+U (U = 1.7 eV on Mn)", "starting_structure": "a calculated one from the Materials Project", "slab": {"atoms": 120, "thickness_A": 15.8, "surface_cell": {"a": 6.09, "b": 15.29, "gamma": 90.0}}}, "values": {"mean_surface_energy_J_per_m2": null, "ionisation_energy_eV": null, "electron_affinity_eV": null}, "ground_state": {"method": "r²SCAN+U", "program": "dft", "energy_above_hull_meV_per_atom": 0, "magnetic_order": "antiferromagnetic", "kind_of_order_is_decided_in_this_method": false}, "notes_on_the_results": {"notes": ["As cut, the slab has an electric field inside, from a polar cut or from charge that passes between its sides, and it wasn't relaxed. Another termination of this face needn't have one. Such a field tilts a slab's levels, and makes its energy depend on its thickness. So its figures are unreliable, and none is given as a value.", "The remaining notes are on the crystal's structure and ground state.", "The lowest calculated mixture of competing phases rests on the fitted energy of Mn, with which that metal's compounds are usually off by 0.1 eV for each of its atoms, and seldom by over 0.3. Alloys and other metal-rich compounds of Mn are left out in r²SCAN+U, and one of them might lower the mixture.", "The magnetic order is undecided, since the lowest states are too close to rank with confidence.", "The gap depends on the order: in r²SCAN+U and on the same k-points, another state, with a net moment of 5.0 μB per formula unit, has a gap that is 0.11 eV narrower."], "on_the_method": {"known_error": "None applies, since it gives no value."}}, "run_times": {"this_property": ["The learned potential PET-OMat, first guess at the structure, which DFT may not use (40 atoms): 11 s on 4 vCPUs (AMD EPYC).", "The learned potential PET-OMat, screening and relaxations of candidate slabs, 5 runs: from 10 s (at most 96 atoms) to 18 min (at most 200 atoms, 10 faces) on 16 vCPUs (AMD EPYC), summing to 30 min.", "r²SCAN+U single point, 16 runs (spin-polarised): from 14 s (40 atoms, 75 k-points) to 18 min (120 atoms, 27 k-points, cell with vacuum) on 16 vCPUs (AMD EPYC), summing to 77 min.", "r²SCAN+U single point, 3 runs (200 atoms, spin-polarised, cell with vacuum): from 17 min (10 k-points) to 24 min (27 k-points) on 32 vCPUs (AMD EPYC), summing to 63 min.", "r²SCAN+U single point, 5 runs (spin-polarised): from 44 s (40 atoms, 405 k-points) to 8.7 min (80 atoms, 270 k-points) on 16 vCPUs, summing to 19 min.", "r²SCAN+U single point, 2 runs (40 atoms, spin-polarised): 2.3 min (70 k-points) and 9.0 min (81 k-points, cell with vacuum) on 4 vCPUs (Intel Xeon).", "r²SCAN+U relaxation in a fixed cell, 2 runs (spin-polarised, cell with vacuum, 6 steps): 65 s (40 atoms, 16 k-points) and 1.8 min (80 atoms, 12 k-points) on 16 vCPUs.", "r²SCAN+U relaxation in a fixed cell, 2 runs (spin-polarised, cell with vacuum): 7 s (40 atoms, 36 k-points, 7 steps) and 10 s (80 atoms, 24 k-points, 5 steps) on one H100 GPU.", "r²SCAN+U relaxation in a fixed cell, 6 runs (spin-polarised, cell with vacuum): from 2.7 min (80 atoms, 36 k-points, 6 steps) to 12 min (120 atoms, 8 k-points, 8 steps) on 16 vCPUs (AMD EPYC), summing to 45 min.", "r²SCAN+U relaxation in a fixed cell (200 atoms, 12 k-points, spin-polarised, cell with vacuum, 7 steps): 18 min on 32 vCPUs (AMD EPYC).", "r²SCAN+U single point with band energies, 4 runs (spin-polarised): from 13 s (40 atoms, 36 k-points, bands at 1 k-point) to 6.9 min (120 atoms, 10 k-points, bands at 14 k-points, cell with vacuum) on 16 vCPUs (AMD EPYC), summing to 12 min.", "HSE06 single point with band energies (40 atoms, 36 k-points, bands at 1 k-point, spin-polarised): 84 s on 32 vCPUs (AMD EPYC).", "HSE06 single point, 2 runs (spin-polarised, cell with vacuum): 5.2 min (40 atoms, 16 k-points) and 16 min (80 atoms, 6 k-points) on 16 vCPUs (AMD EPYC).", "HSE06 single point, 2 runs (8 k-points, spin-polarised, cell with vacuum): 8.9 min (80 atoms) and 39 min (120 atoms) on 32 vCPUs.", "Together these used 126 vCPU-hours and 17 s of an H100.", "These runs were for 6 cuts of its faces together."]}}